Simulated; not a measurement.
{"title": "HF breaking the Si–O back bond of (*O)₃SiH, on α-cristobalite SiO₂(101) with 4.9 Si–H per nm²", "sort": "cleavage of a back bond", "process": "chemical etching, by neutral molecules or atoms in a vacuum, with no ions, light or solvent", "equation": "(*O)₃SiH + HF(g) → (*O)₂SiHF + *OH", "notation": "A star marks an atom that is bound to the rest of the solid, a dot a dangling bond, and (g) one molecule or atom in the gas.", "surface": "α-cristobalite SiO₂(101) with 4.9 Si–H per nm².", "molecules": ["HF, hydrogen fluoride"], "series": [{"series": "A molecule breaks one of a surface atom's bonds (the proton's relay: none; the surface: α-cristobalite SiO₂(101) with 4.9 Si–H per nm²; the site: 1; the bond: to *O (a back bond); the atom's end groups: H; the atom's bonds to the solid: 3)", "what_changes": "the etchant", "here": "HF"}, {"series": "A molecule breaks one of a surface atom's bonds (the etchant: HF; the surface: α-cristobalite SiO₂(101) with 4.9 Si–H per nm²; the site: 1; the bond: to *O (a back bond); the atom's end groups: H; the atom's bonds to the solid: 3)", "what_changes": "the proton's relay", "here": "none"}, {"series": "A molecule breaks one of a surface atom's bonds (the etchant: HF; the proton's relay: none; the atom's end groups: H; the atom's bonds to the solid: 3; the kind of bond: one to the solid)", "what_changes": "the surface and its site, and where an atom has unlike bonds the one that breaks", "here": "α-cristobalite SiO₂(101) with 4.9 Si–H per nm²; site 1; (*O)₃SiH; bond to *O (a back bond)"}], "method": {"slab": "The slab was cut from the bulk crystal, with two sheets of tetrahedra. Its lowest layers are held at the bulk's places, and their cut bonds are capped with H. Its top was annealed with the learned potential PET-MAD-S 1.6, and r²SCAN+rVV10 then chose among several forms. For this record DFT relaxed all but the 40 held atoms of the slab's 104 (Si₃₂H₁₆O₅₆), in a periodic cell of 12.86 by 12.86 Å at 99° (1.63 nm²) that is 22.5 Å high. The cell's sides and the held atoms' places were set beforehand, with our DFT code, another plane-wave PAW code.", "dft": "Plane-wave PAW DFT in VASP 6.6.1, with a cutoff of 500 eV, the Γ point alone, Gaussian smearing of 0.01 eV and a dipole correction. Each gas is one molecule in a box, at the same cutoff. The PAW datasets are VASP's F_GW_new, H_GW, O_GW_new and Si, whose projectors are applied in real space on slabs. Structures were converged on r²SCAN+rVV10's own forces, to 0.03 eV/Å unless a doubt says otherwise, by our optimiser, in which a learned potential only chooses the next point. Each energy is then a single point from a fresh start, with its total moment held at a whole number. Where a closed shell on a slab had orbitals that polarise easily, or a narrow gap, a start with opposed moments was tried too, and a triplet if that won, if the gap was narrow or, in r²SCAN+rVV10, if one atom had filled and empty levels close together. A molecule with a small gap was tried at other total moments. Other methods began from r²SCAN+rVV10's moments, and on a slab kept an open shell's total. The lowest state is given, and that search can miss a lower one. The values in HSE06-D3(BJ), rev-vdW-DF2 and RPBE are such single points on r²SCAN+rVV10's structures, and not those methods' own minima or saddles. RPBE has no dispersion term, so can put a state that dispersion binds, as it does a large adsorbed molecule, far too high. Short launches in RPBE start each run, seed its spins, and print the charges of r²SCAN+rVV10's orbitals, which they then hold still. Their energies and forces, of which VASP can warn, aren't used. HSE06's exact exchange is on VASP's coarser grid (PRECFOCK = Fast), which by an estimate puts about 1% of such cases off by 0.02 to 0.05 eV, or over 10% of a small value.", "search": "Paths were searched with the potential PET-MAD (PET-MAD-S 1.6, learned from r²SCAN without spin), with D3(BJ) added. From 3 choices of reacting atoms it relaxed 100 poses with the bonds half made, tried to climb from 6 of them to saddles, and drove the bonds from 10 other starts, and found 12 paths, repeats included. 5 of the lowest paths were then tried in DFT. The record gives one that runs downhill from the gas if there is one, and otherwise the lowest, preferring those without side reactions. Each saddle has a negative curvature in DFT, and was followed down on both sides. A lower path, or another reaction altogether, may exist. Any barrier between the gas and the path's start wasn't searched for in DFT. Beside those counts, a second search from 25 new starts, with another learned potential, offered DFT two further paths. The lowest product was also sought by a second search, from new starts.", "clusters": "A value “on a cluster” is the slab's in HSE06-D3(BJ), plus the named method's less HSE06-D3(BJ)'s on H7FO3Si2, which is cut from each structure around the reacting atoms, with H on its 5 cut bonds. A gas is its own cluster. Those runs are PySCF's, all-electron and scalar-relativistic (X2C), with density fitting and no counterpoise correction. The functionals are in x2c-TZVPPall with added diffuse functions, and the VV10 and rVV10 terms are evaluated on densities that were converged without them. CCSD(T) is on restricted Hartree–Fock orbitals in x2c-TZVPPall, with a frozen core, and without the empty natural orbitals that MP2 and HSE06 hardly fill. MP2 adds those orbitals and the step to x2c-QZVPPall with diffuse functions, without extrapolating. Whatever the cluster leaves out, such as most of a molecule's binding by dispersion, stays the hybrid's. As a test of the cut, the change from r²SCAN+rVV10 to HSE06-D3(BJ) in the barrier differs by 0.05 eV between cluster and slab, or 5% of that value. In six steps of deposition, ωB97M-V's values on a cluster lay a mean 0.07 eV (6%) from its values on the whole slab in our DFT code, mostly binding more, and 0.19 eV (25%) for one adsorption.", "zero_point_terms": "They are harmonic, from the vibrations of 8 atoms at and around the reacting bonds, with all the others held. DFT's are from central differences of 0.03 Å, which soften the turning of an X–H, so that a free H₂'s or HF's reads up to about 200i cm⁻¹. "}, "known_errors": ["Where 17 saddles from the same search were set against experiments, mostly for small molecules on silicon and metals, r²SCAN+rVV10's energy from the gas was off by 0.38 eV on average (70% of their mean size), and too low in 16. Against seven measured activation energies of eliminations from silanes, halodisilanes and germanes in the gas, r²SCAN+rVV10 with zero-point terms was off by 0.18 eV on average (8%), and missed our mark on the changes between like reactions (0.28 eV off, or about 100% of their mean size). On those molecules ωB97M-V (7%) and CCSD(T) (5%) met our marks. The highest step of one atom's removal didn't predict the measured activation energies of eight whole etches of Si and SiO₂, and missed our mark. Three of those, all by halogens or their atoms, had a stage for which no path to a stable product was found, and the other five were off by 0.8 eV on average (about 80%). These checks, and any counts of repeated searches, are from calculations in our DFT code, another code. The quickest 26 of 28 steps that were searched afresh in both codes had the same sort of outcome, though in one a search found only a part of the path. Their r²SCAN+rVV10 barriers and other energies differed by a mean 0.018 eV (under 2%), and by at most 0.05 eV but for two reaction energies (0.13 and 0.28 eV), whose searches probably found different products. The other 2 weren't compared.", "In a random 44 steps with a whole barrier, a harder search from another seed moved that by a mean 0.04 eV (3%), and lowered no highest saddle by over 0.05 eV, but in two it found only a barrier 0.3 or 0.5 eV (5 or 48%) higher. Of eight with a partial or stray path, it lowered one by 1.05 eV (75% of those barriers' mean). Of 11 with no barrier, it gave a saddle in one. ", "Energies are electronic ones, extrapolated to no smearing, with no zero-point, thermal or entropy terms and no spin–orbit coupling. They hold for this slab and coverage, and the slab's size wasn't varied for this case."], "reacting_bonds": {"mechanism_searched": "The reacting Si atom gains F, and the O atom from which it parts gains H.", "site_and_mechanism": "directly", "bonds_to_form": ["Si81–F105", "O85–H106"], "bonds_to_break": ["F105–H106", "Si81–O85"]}, "outcome": "One saddle was found on the path.", "values": [{"quantity": "barrier", "definition": "The energy of the saddle less that of the adsorbed complex. The path itself starts 0.04 eV above the latter, and no barrier between those two was calculated.", "eV": {"r²SCAN+rVV10": 1.15, "CCSD(T) on a cluster": 1.32, "HSE06-D3(BJ)": 1.19, "rev-vdW-DF2": 1.07, "RPBE": 1.17, "ωB97M-V on a cluster": 1.2}, "agreement": "The slab's 3 methods with dispersion span 0.12 eV, or 10% of r²SCAN+rVV10's value.", "zero_point_term_to_add_eV": {"r²SCAN+rVV10": -0.05}}, {"quantity": "saddle's energy from the gas", "definition": "The energy of the saddle less that of the reactants apart. It's negative where the saddle lies below the gas's level.", "eV": {"r²SCAN+rVV10": 0.81, "CCSD(T) on a cluster": 1.06, "HSE06-D3(BJ)": 0.92, "rev-vdW-DF2": 0.78, "RPBE": 1.12, "ωB97M-V on a cluster": 0.93}, "agreement": "The slab's 3 methods with dispersion agree on the sign, and span 0.14 eV, or 17% of r²SCAN+rVV10's value. RPBE, without dispersion, has the same sign as r²SCAN+rVV10.", "zero_point_term_to_add_eV": {"r²SCAN+rVV10": 0.01}}, {"quantity": "reverse barrier", "definition": "The energy of the saddle less that of the path's end.", "eV": {"r²SCAN+rVV10": 0.79, "CCSD(T) on a cluster": 0.92, "HSE06-D3(BJ)": 0.78, "rev-vdW-DF2": 0.63, "RPBE": 0.61, "ωB97M-V on a cluster": 0.84}, "agreement": "The slab's 3 methods with dispersion span 0.16 eV, or 20% of r²SCAN+rVV10's value.", "zero_point_term_to_add_eV": {"r²SCAN+rVV10": -0.08}}, {"quantity": "adsorption energy", "definition": "The energy of the adsorbed complex less that of the reactants apart. It's negative where the gas binds, before it reacts. Only places near the reacting sites were searched.", "eV": {"r²SCAN+rVV10": -0.35, "CCSD(T) on a cluster": -0.26, "HSE06-D3(BJ)": -0.26, "rev-vdW-DF2": -0.29, "RPBE": -0.04, "ωB97M-V on a cluster": -0.27}, "agreement": "The slab's 3 methods with dispersion agree on the sign, and span 0.09 eV, or 26% of r²SCAN+rVV10's value. RPBE, without dispersion, has the same sign as r²SCAN+rVV10.", "zero_point_term_to_add_eV": {"r²SCAN+rVV10": 0.07}}, {"quantity": "reaction energy", "definition": "The energy of the path's end less that of the reactants apart. It's negative where the step releases energy. The product is the minimum in which this path ends, and may not be the lowest.", "eV": {"r²SCAN+rVV10": 0.02, "CCSD(T) on a cluster": 0.14, "HSE06-D3(BJ)": 0.14, "rev-vdW-DF2": 0.15, "RPBE": 0.51, "ωB97M-V on a cluster": 0.09}, "agreement": "The slab's 3 methods with dispersion agree on the sign, and span 0.13 eV.", "zero_point_term_to_add_eV": {"r²SCAN+rVV10": 0.1}}, {"quantity": "reaction energy to the lowest product found", "definition": "The same equation's energy, to the lowest product of a separate search over sites and conformers, which a learned potential proposed and DFT relaxed. No path to that product was calculated. This case's series take this value. Its route or site: directly. In it O57 is bonded to H106 and Si53; Si81 is bonded to H101, F105, O78 and O85; F105 is bonded to Si81; H106 is bonded to O57.", "eV": {"r²SCAN+rVV10": -0.42, "HSE06-D3(BJ)": -0.28, "rev-vdW-DF2": -0.34, "RPBE": -0.07}, "agreement": "The slab's 3 methods with dispersion agree on the sign, and span 0.14 eV, or 33% of r²SCAN+rVV10's value. RPBE, without dispersion, has the same sign as r²SCAN+rVV10."}], "rate_constants": {"about": "log₁₀ of rates in s⁻¹ over one saddle at one site, by harmonic transition-state theory. Each takes its method's energies, and r²SCAN+rVV10's quantum vibrations of the atoms that the zero-point terms cover, with those under 50 cm⁻¹ raised to that. The spread is that of the methods with dispersion. It isn't the whole error, since tunnelling, other paths, anharmonic motion and the other atoms' entropy are left out. None is given where a barrier is too low for the theory, or from a molecule that the method binds by under 3kT. They haven't been checked against measurements, and aren't rates of growth or etching.", "tables": [{"of": "From the gas over the saddle. It's for a free site and an ideal gas at 1 Torr, and holds while adsorbed molecules mostly desorb again. None is given where they would mostly fill the site.", "rates": [{"celsius": 25, "log10_per_second": {"r²SCAN+rVV10": -11.0, "CCSD(T) on a cluster": -15.2, "HSE06-D3(BJ)": -12.9, "rev-vdW-DF2": -10.5, "RPBE": -16.3, "ωB97M-V on a cluster": -13.0}, "spread_in_decades": 4.7}, {"celsius": 250, "log10_per_second": {"r²SCAN+rVV10": -5.2, "CCSD(T) on a cluster": -7.6, "HSE06-D3(BJ)": -6.3, "rev-vdW-DF2": -4.9, "RPBE": -8.2, "ωB97M-V on a cluster": -6.3}, "spread_in_decades": 2.7}, {"celsius": 600, "log10_per_second": {"r²SCAN+rVV10": -2.0, "CCSD(T) on a cluster": -3.5, "HSE06-D3(BJ)": -2.7, "rev-vdW-DF2": -1.9, "RPBE": -3.8, "ωB97M-V on a cluster": -2.7}, "spread_in_decades": 1.6}]}, {"of": "From the adsorbed complex over the saddle. The molecule can desorb instead, so this doesn't rank gases by how readily they react.", "rates": [{"celsius": 25, "log10_per_second": {"r²SCAN+rVV10": -6.7, "CCSD(T) on a cluster": -9.5, "HSE06-D3(BJ)": -7.3, "rev-vdW-DF2": -5.4, "RPBE": null, "ωB97M-V on a cluster": -7.5}, "spread_in_decades": 4.1}, {"celsius": 250, "log10_per_second": {"r²SCAN+rVV10": 1.2, "CCSD(T) on a cluster": -0.4, "HSE06-D3(BJ)": 0.9, "rev-vdW-DF2": 2.0, "RPBE": null, "ωB97M-V on a cluster": 0.7}, "spread_in_decades": 2.4}, {"celsius": 600, "log10_per_second": {"r²SCAN+rVV10": 5.4, "CCSD(T) on a cluster": null, "HSE06-D3(BJ)": null, "rev-vdW-DF2": 5.8, "RPBE": null, "ωB97M-V on a cluster": null}}]}, {"of": "Backwards from the path's end over the saddle.", "rates": [{"celsius": 25, "log10_per_second": {"r²SCAN+rVV10": 0.5, "CCSD(T) on a cluster": -1.7, "HSE06-D3(BJ)": 0.5, "rev-vdW-DF2": 3.1, "RPBE": 3.4, "ωB97M-V on a cluster": -0.3}, "spread_in_decades": 4.8}, {"celsius": 250, "log10_per_second": {"r²SCAN+rVV10": 5.6, "CCSD(T) on a cluster": 4.3, "HSE06-D3(BJ)": 5.6, "rev-vdW-DF2": 7.1, "RPBE": 7.2, "ωB97M-V on a cluster": 5.1}, "spread_in_decades": 2.8}, {"celsius": 600, "log10_per_second": {"r²SCAN+rVV10": 8.2, "CCSD(T) on a cluster": 7.5, "HSE06-D3(BJ)": 8.3, "rev-vdW-DF2": 9.1, "RPBE": 9.2, "ωB97M-V on a cluster": 8.0}, "spread_in_decades": 1.6}]}]}, "states": {"about": "All of these are r²SCAN+rVV10's, unless a key names another method. An atom's number is its place in the cell, and a bonded neighbour is any atom within about 1.3 times the sum of the covalent radii, which at a saddle can be a mere contact. Energies count from the surface before the step, with any arriving gas far away. An imaginary wavenumber is from DFT's curvature along a direction that the optimiser's model gave, so its size is roughly a lower limit. Stiff vibrations are the harmonic ones above 1300 cm⁻¹, of the atoms around the reacting bonds alone. A slab's gap and edges are those of the whole thin slab at its k-points, surface states and underside included, so they aren't the material's own. Where a molecule has no bound empty level, its LUMO is a state of its box. The dipole is the whole cell's, and is positive where its positive end is on top. Bader's charges are from VASP's smooth valence density, in basins that critic2 found, and in tests lay up to 0.23 e from those of our DFT code (about 6% of Si's, and 10% of H's). ", "in_order": [{"state": "the surface before the step", "is": "a minimum", "lengths_Å": {"Si81–O85": 1.62}, "stiff_vibrations_per_cm": [2307], "bonded_neighbours_Å": {"Si81": "H101 1.47, O85 1.62, O78 1.62, O57 1.63", "O85": "Si61 1.61, Si81 1.62"}, "bader_charges_e": {"Si81": 3.11, "O85": -1.62}, "gap_eV": {"r²SCAN+rVV10": 7.39, "HSE06-D3(BJ)": 8.43}, "band_edges_from_the_vacuum_eV": {"r²SCAN+rVV10": {"highest_filled": -8.13, "lowest_empty": -0.74}, "HSE06-D3(BJ)": {"highest_filled": -8.94, "lowest_empty": -0.51}}, "dipole_e_Å": 0.07, "angles_deg": {"Si81–O85–Si61": 140}}, {"state": "the arriving gas", "is": "a molecule of HF", "lengths_Å": {"F105–H106": 0.92}, "stiff_vibrations_per_cm": [4055], "bonded_neighbours_Å": {"F105": "H106 0.92", "H106": "F105 0.92"}, "bader_charges_e": {"F105": -0.77, "H106": 0.77}, "homo_lumo_gap_eV": {"r²SCAN+rVV10": 9.72, "HSE06-D3(BJ)": 10.73}}, {"state": "the adsorbed complex", "is": "a minimum off the path, the lowest that was found with the gas whole, which may lie at another site", "energy_eV": -0.35, "lengths_Å": {"F105–H106": 0.94, "H106–O86": 1.83, "H106–Si62": 2.74}, "stiff_vibrations_per_cm": [2320, 3707], "bonded_neighbours_Å": {"Si62": "O66 1.61, O46 1.61, O71 1.61, O86 1.63", "O86": "Si62 1.63, Si82 1.64", "F105": "H106 0.94", "H106": "F105 0.94"}, "bader_charges_e": {"Si62": 3.25, "O86": -1.62, "F105": -0.81, "H106": 0.78, "sum over the atoms from the gas": -0.03}, "gap_eV": {"r²SCAN+rVV10": 7.36, "HSE06-D3(BJ)": 8.5}, "dipole_e_Å": -0.13}, {"state": "the path's start", "is": "a minimum", "energy_eV": -0.31, "lengths_Å": {"Si81–F105": 3.5, "O85–H106": 1.74, "F105–H106": 0.94, "Si81–O85": 1.64}}, {"state": "the saddle", "is": "a saddle", "energy_eV": 0.81, "lengths_Å": {"Si81–F105": 1.9, "O85–H106": 1.1, "F105–H106": 1.28, "Si81–O85": 1.79}, "angles_deg": {"H106–F105–Si81": 75, "O85–Si81–F105": 72, "F105–H106–O85": 130, "Si81–O85–H106": 84}, "imaginary_wavenumber_per_cm": 521, "stiff_vibrations_per_cm": [2166, 2271], "bonded_neighbours_Å": {"Si81": "H101 1.47, O78 1.62, O57 1.67, O85 1.79, F105 1.90", "O85": "H106 1.10, Si61 1.66, Si81 1.79", "F105": "Si81 1.90", "H106": "O85 1.10"}, "bader_charges_e": {"Si81": 3.1, "O85": -1.56, "F105": -0.81, "H106": 0.7, "sum over the atoms from the gas": -0.11}, "gap_eV": {"r²SCAN+rVV10": 7.03, "HSE06-D3(BJ)": 8.13}, "dipole_e_Å": -0.1}, {"state": "the path's end", "is": "a minimum", "energy_eV": 0.02, "lengths_Å": {"Si81–F105": 1.59, "O85–H106": 0.96, "F105–H106": 2.1, "Si81–O85": 2.73}, "stiff_vibrations_per_cm": [2353, 3855], "bonded_neighbours_Å": {"Si81": "H101 1.46, F105 1.59, O57 1.61, O78 1.62", "O85": "H106 0.96, Si61 1.61", "F105": "Si81 1.59", "H106": "O85 0.96"}, "bader_charges_e": {"Si81": 3.11, "O85": -1.47, "F105": -0.85, "H106": 0.68, "sum over the atoms from the gas": -0.17}, "gap_eV": {"r²SCAN+rVV10": 7.25, "HSE06-D3(BJ)": 8.08}, "dipole_e_Å": 0.1}]}, "structures": {"about": "Positions in Å of the reacting groups and the atoms that hold them, with the vacuum along +z. The minima and saddles are r²SCAN+rVV10's. The slab is periodic in its plane, so two bonded atoms may be printed a cell apart.", "the path's start": "O57 5.37 11.10 11.70; Si61 7.45 14.01 11.82; O78 3.83 13.09 12.40; Si81 5.15 12.25 12.81; O85 6.43 13.28 12.86; H101 5.00 11.71 14.16; F105 5.88 15.07 14.76; H106 6.13 14.40 14.16", "the saddle": "O57 5.44 11.25 11.67; Si61 7.50 13.99 11.78; O78 3.78 13.02 12.43; Si81 5.06 12.19 13.00; O85 6.53 13.20 12.88; H101 4.89 11.13 14.00; F105 5.11 13.35 14.50; H106 6.15 13.65 13.81", "the path's end": "O57 5.33 10.98 11.79; Si61 7.56 14.05 11.77; O78 3.71 12.91 12.48; Si81 4.50 11.59 13.02; O85 6.55 13.40 12.84; H101 3.55 10.60 13.51; F105 5.33 11.87 14.35; H106 6.85 13.16 13.72"}, "run_times": ["search for the lowest product with the learned potential PET-MAD and D3(BJ) (106 atoms): 271 s on 16 vCPUs (Intel Xeon).", "search for the step's paths with the learned potential PET-MAD and D3(BJ) (106 atoms): 1,224 s on 16 vCPUs (AMD EPYC).", "starts for a second search with the learned potential PET-MAD and D3(BJ) (106 atoms): 308 s on 8 vCPUs (AMD EPYC).", "searches for saddles and their ends with a learned potential, and not DFT (106 atoms): 82 s on one shared H100.", "single points on a second search's paths with the learned potential PET-MAD and D3(BJ) (106 atoms): 66 s on 4 vCPUs (AMD EPYC).", "first guesses at the step's saddles with the learned potential PET-MAD and D3(BJ) (106 atoms): 231 s on 16 vCPUs (Intel Xeon).", "relaxations with a learned potential, and not DFT (106 atoms): 46 s on one shared H100.", "checks of the proposed structures with the learned potential PET-MAD and D3(BJ) (106 atoms): 21 s on 8 vCPUs (AMD EPYC).", "single points of a molecule or a capped cluster in HSE06-D3(BJ), ωB97M-V, r²SCAN+rVV10, in a triple-zeta basis, in PySCF, 5 runs (2 to 13 atoms): 10 to 81 s each on 8 vCPUs (AMD EPYC, Intel Xeon).", "CCSD(T) of a molecule or a capped cluster in a triple-zeta basis, with MP2 in a quadruple-zeta one, in PySCF, 5 runs (2 to 13 atoms): 10 to 186 s each on 8 vCPUs (AMD EPYC, Intel Xeon)."]}